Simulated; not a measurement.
{"formula": "CaScP", "space_group": "I4/mmm", "property": "magnetic ground state among collinear orders", "method": {"name": "r²SCAN", "program": "dft", "known_error": "On metals with no moment on V to Ni or in an f shell in our tests, it told rightly whether a magnet has a net moment or is an antiferromagnet in 4 of 7, gave moments to 7 of 18 that have no magnetic order, and made weak magnets' moments several times too large. Its competing phases and elements may have used any of our builds. Put on one zero, their energies agreed within 0.13 meV per atom in nine of ten, but about one magnetic run in fifty ended in another state."}, "notes": ["The moments are spins alone, and a site's is that within a sphere whose radius is about 0.4 of its atom's shortest bond.", "The polarisation is averaged over about 0.1 eV.", "r²SCAN can give a metal moments that are too large, or that the real one lacks, and can choose the wrong order."], "caution": "Some of these results are doubtful; see the notes after them.", "structure": {"cell": {"a": 4.232, "c": 14.983}, "sites": [["Ca", "4e", 0, 0, 0.1767], ["Sc", "4c", 0, 0.5, 0], ["P", "4e", 0, 0, 0.375]], "relaxed_in": "r²SCAN", "starting_structure": "a calculated one from the Alexandria database"}, "values": {"magnetic_order": "ferromagnetic", "kind_of_order_is_decided_in_this_method": false, "net_moment_μB_per_formula_unit": 0.69, "magnetisation_T": 0.12, "site_moments_μB": {"Ca": 0.03, "Sc": 0.41}, "spin_polarisation_at_fermi_level_percent": 45, "list_of_orders": [{"order": "parallel spins", "energy_meV_per_magnetic_atom": 0}, {"order": "spins opposed in none of the Sc–Sc pairs at 2.99 Å, none of the bridged Sc–Sc pairs at 4.23 Å and all of the Sc–Sc pairs at 7.49 Å", "energy_meV_per_magnetic_atom": 0.9}, {"order": "spins opposed in 1/4 of the Sc–Sc pairs at 2.99 Å, half of the bridged Sc–Sc pairs at 4.23 Å and all of the Sc–Sc pairs at 7.49 Å", "energy_meV_per_magnetic_atom": 20}]}, "ground_state": {"method": "r²SCAN", "program": "dft", "energy_above_hull_meV_per_atom": 55}, "notes_on_the_results": {"notes": ["By their coarse meshes of k-points, the list's energies can be several meV off.", "The magnetic order is undecided, since the lowest states are too close to rank with confidence. One of them has opposed spins and no net moment, and the values are for another.", "This is the lowest state found from ten collinear starts. The list's distances and energies, per Sc, are from rougher runs with fewer k-points, on the structure relaxed from parallel spins. With the full k-points, and relaxed only where that promised a gain, the best other state lies 0.1 meV per Sc higher. The list leaves out further states, from +38 up."]}}